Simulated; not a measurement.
{"formula": "Cs2PbMgBr6", "space_group": "Fm-3m", "property": "spin–orbit splittings at the band edges", "method": {"name": "r²SCAN with spin–orbit coupling", "program": "dft", "known_error": "In our tests on 11 semiconductors with no atom heavier than tellurium, r²SCAN's split-off energies were typically 5% under the measured ones (in Carrier and Wei, arXiv:cond-mat/0403409), while its gaps are usually too narrow, and its spin splittings have had only one test against measurement (Sakano et al., arXiv:1205.3005)."}, "notes": ["The bands, and so the gap, were made self-consistent with spin–orbit coupling, with no atom moved.", "The crystal has an inversion, which with time reversal keeps every level twofold, so no band's spins are split.", "The remaining notes are on the crystal's structure and ground state.", "Without spin–orbit coupling, the gap in r²SCAN+rVV10 of a halide of Tl or Pb is typically about 10% too narrow.", "With spin–orbit coupling a gap in r²SCAN+rVV10 is usually too narrow, so it needn't be nearer the real one than the gap without."], "structure": {"cell": {"a": 11.209}, "sites": [["Cs", "8c", 0.25, 0.25, 0.25], ["Pb", "4a", 0, 0, 0], ["Mg", "4b", 0.5, 0.5, 0.5], ["Br", "24e", 0.2634, 0, 0]], "relaxed_in": "r²SCAN+rVV10", "starting_structure": "a calculated one from the Alexandria database"}, "values": {"r²SCAN_gap_without_the_coupling_eV": 3.52, "r²SCAN_gap_with_the_coupling_eV": 3.13, "valence_top_at": "W", "conduction_bottom_at": "L", "valence_spin_splitting_meV": 0, "valence_spin_splitting_coefficient_α_eV_Å": 0, "conduction_spin_splitting_meV": 0, "conduction_spin_splitting_coefficient_α_eV_Å": 0}, "ground_state": {"method": "r²SCAN+rVV10", "program": "dft", "energy_above_hull_meV_per_atom": 27, "magnetic_order": "none"}, "notes_on_the_results": {"notes": ["Without the coupling, the conduction edge at L has three levels within 1.71 eV. With it, the second pair of levels there lies 1.73 eV higher than the first, and the third 2.46 eV higher. The closest fit to one threefold level has a split-off energy of 1.38 eV. That doesn't count as a value, since levels so far apart may be unrelated, and fit by chance.", "Without the coupling, the valence edge isn't a threefold level that lies clear of the other bands, so it gets no split-off energy."]}, "run_times": {"this_property": ["r²SCAN single point, 2 runs (10 atoms): 4 s (3×3×3 k-mesh) and 7 s (5×5×5 k-mesh) on 4 vCPUs (Intel Xeon).", "r²SCAN single point with band energies, 2 runs (10 atoms, 3×3×3 k-mesh): 7 s (bands at 13 k-points) and 9 s (bands at 22 k-points) on 4 vCPUs (Intel Xeon).", "r²SCAN+SOC single point with band energies (10 atoms, 3×3×3 k-mesh, with a search for the band edges over many further k-points): 7 s on 16 vCPUs (Intel Xeon).", "Together these used 3.7 vCPU-minutes."]}}